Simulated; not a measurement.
{"formula": "VMo2Mn5B2", "space_group": "P4/mbm", "property": "electric field gradients and quadrupole couplings", "method": {"name": "r²SCAN", "program": "dft", "known_error": "In our tests on 74 crystals, none a known magnet or with a U, 83 quadrupole couplings lay typically 10% from the measured ones, but small ones can be far off, and in four salts with nearly degenerate d orbitals Fe's Mössbauer splittings were mostly 1.6 to 3 times too large."}, "notes": ["The gradients are for atoms at rest. Vzz is the tensor's principal value of largest size. A coupling is the size of eQVzz/h, for the isotope's tabulated quadrupole moment Q (Stone, IAEA, INDC(NDS)-0833, 2021). A site's number counts its element's sites in the structure's order.", "The gradients are those of the magnetic state, whose order, uneven filling of the orbitals or slight distortion can give a site a gradient or an asymmetry that the structure's symmetry forbids. Where it makes a site's atoms differ, the largest is given. An NQR line leaves out the hyperfine field of that order, which would split it.", "The remaining notes are on the crystal's structure and ground state.", "r²SCAN can give a metal moments that are too large, or that the real one lacks, and can choose the wrong order."], "caution": "Some of these results are doubtful; see the notes after them.", "structure": {"cell": {"a": 8.527, "c": 3.108}, "sites": [["V", "2a", 0, 0, 0], ["Mo", "4g", 0.1742, 0.6742, 0], ["Mn", "2c", 0, 0.5, 0.5], ["Mn", "8j", 0.0673, 0.2144, 0.5], ["B", "4g", 0.3797, 0.8797, 0]], "relaxed_in": "r²SCAN", "starting_structure": "a calculated one from the Alexandria database"}, "values": {"sites": {"V": {"Vzz_1e21_V_per_m2": -1.77, "asymmetry": 0.0, "isotope": "51V", "quadrupole_coupling_size_MHz": 2.23, "highest_NQR_line_MHz": 0.477}, "Mo": {"Vzz_1e21_V_per_m2": -3.6, "asymmetry": 0.85, "isotope": "95Mo", "quadrupole_coupling_size_MHz": 1.91, "highest_NQR_line_MHz": 0.518}, "Mn1": {"Vzz_1e21_V_per_m2": -3.62, "asymmetry": 0.34, "isotope": "55Mn", "quadrupole_coupling_size_MHz": 28.9, "highest_NQR_line_MHz": 8.48}, "Mn2": {"Vzz_1e21_V_per_m2": 1.82, "asymmetry": 0.93, "isotope": "55Mn", "quadrupole_coupling_size_MHz": 14.5, "highest_NQR_line_MHz": 3.89}, "B": {"Vzz_1e21_V_per_m2": -0.47, "asymmetry": 0.33, "Vzz_axis": "along c", "isotope": "11B", "quadrupole_coupling_size_MHz": 0.462, "highest_NQR_line_MHz": 0.235}}}, "ground_state": {"method": "r²SCAN", "program": "dft", "energy_above_hull_meV_per_atom": 158, "magnetic_order": "ferrimagnetic"}, "notes_on_the_results": {"notes": ["By Löwdin's projections, B's p orbital along the axis of Vzz holds 0.97 electrons, and the two across it 0.96 each on average. These counts move charge from anions to cations, so they compare only between sites with like neighbours, and to about 0.03 electron. In our tests an imbalance of under 0.2 electron followed the gradient poorly.", "At V, Mo, Mn1 and Mn2, a coarser mesh of k-points may change the gradient by up to a quarter, or by 0.04 × 10²¹ V/m² where it is small.", "Where the asymmetry is near 1, Vzz's sign and axis say little."]}, "run_times": {"this_property": ["r²SCAN single point with electric field gradients, 2 runs (20 atoms, spin-polarised): 94 s (352 k-points) and 2.4 min (832 k-points) on 16 vCPUs (Intel Xeon).", "r²SCAN single point (20 atoms, 352 k-points, spin-polarised): 65 s on 16 vCPUs (Intel Xeon).", "Together these used 80 vCPU-minutes."]}}